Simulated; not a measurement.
{"formula": "SrMgAg4", "space_group": "F-43m", "property": "Bader charges", "method": {"name": "r²SCAN, with Bader's analysis of the density", "program": "our DFT code", "known_error": "In our tests on over 100 crystals, our DFT code's and VASP's mean charges of an element differed by 0.01 e in the median, and by about 0.3 e at most, in perchlorates, where our DFT code's match a calculation with all the electrons."}, "notes": ["A Bader charge is not an oxidation state: in a salt it's usually smaller, and in an alloy it also counts how the atoms share the space.", "Our own script averages the atoms' charges, and gives any maximum of the density on a bond between two like atoms of a non-metal or metalloid to those atoms.", "Electrons between the atoms, as in an electride, count as an atom's unless the density has a maximum there."], "structure": {"cell": {"a": 8.029}, "sites": [["Sr", "4a", 0, 0, 0], ["Mg", "4c", 0.25, 0.25, 0.25], ["Ag", "16e", 0.6242, 0.6242, 0.6242]], "relaxed_in": "r²SCAN", "starting_structure": "a calculated one from the Alexandria database"}, "values": {"mean_charges_e": {"Sr": 1.33, "Mg": 1.18, "Ag": -0.63}, "mean_basin_volumes_Å3": {"Sr": 18.9, "Mg": 11.8, "Ag": 24.6}}, "ground_state": {"method": "r²SCAN", "program": "our DFT code", "energy_above_hull_meV_per_atom": 56, "magnetic_order": "none"}, "run_times": {"this_property": ["Our DFT code, r²SCAN single point with Bader charges (6 atoms, 9×9×9 k-mesh): 11 s on 4 vCPUs (AMD EPYC)."]}}